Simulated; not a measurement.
{"film": "amorphous InGaZnO₄", "guest": "Cu", "charge": "+2", "method": "Plane-wave PAW DFT in our DFT code, at Γ, in fixed periodic cells with one added atom of the guest. Many starts were proposed by a learned potential, and r²SCAN found every structure here, with a cutoff of 330 eV, coarse grids and a held total spin. Energies are single points at those structures, with a free spin and the program's search for lower electronic states, in r²SCAN, r²SCAN+rVV10 and PBEsol at 570 eV, and in HSE06 and DD-PBE0 at 510 eV. (The cutoffs are smooth, and the program's warnings quote their upper ends, 10% higher.) Another method may prefer another site, spin or path than r²SCAN's. DD-PBE0 is PBE0 with 1/ε∞ of exact exchange, here 0.25. A full shell with a wide gap was tested for a magnetic state only in r²SCAN. There is no spin–orbit coupling, and no thermal or zero-point term. A cell's highest filled and lowest empty Kohn–Sham levels are given where they lie at the guest, shifted for its images, which can put them outside the gap.", "cells": "The film is modelled by 6 periodic cells, with no surface, which were chosen from 8 for a low energy and a wide gap. First the learned potential PET-MAD-S 1.6 quenched them from the melt at a median rate of about 60 K/ps, with springs to keep hot anions from pairing. r²SCAN, in an earlier build of our DFT code, then aged each by keeping whichever of over 100 local disturbances lowered it, and r²SCAN+rVV10 relaxed it to zero stress. This record uses 3 of them.", "check_against_measurements": "This film and charge haven't been checked. In the method's main check, which it missed, singly charged ions' barriers in SiO₂ and As₂Se₃ were about a quarter too low. Six looser comparisons were from 56% too low to 31% too high, and four disputed or doubtful measurements were missed by factors of 2 to 9.", "known_errors": "Cells' barriers scatter by a median 21% of their mean. A missed chain leaves a barrier too high, and a missed site too low. Searched twice as hard from another seed, 11 barriers under 2.8 eV moved by a mean of 7% (37% at worst). Higher ones are usually too high: 11 moved by a mean of 12% (39% at worst), mostly downwards. The RPA, at r²SCAN's structures, differed from 113 full shells' barriers by a mean of 4%, and VASP's r²SCAN from 14 barriers by 1%. In cells four times as large, 9 barriers at charge +1 moved by a mean of 1.4%, and 3 other saddles weren't found again. Real films have rarer and deeper traps, and other defects, than a few small cells do.", "film_alone": {"atoms_in_a_cell": {"Ga": 15, "In": 15, "O": 60, "Zn": 15}, "density_g_per_cm3": 6.12, "r²SCAN_permittivity_at_Γ_as_a_median_of_three_cells": {"static": 12.6, "optical": 3.97}, "gap_at_Γ_eV": {"r²SCAN": 1.51, "r²SCAN+rVV10": 1.47, "PBEsol": 0.96, "HSE06": 2.66, "DD-PBE0": 3.38}}, "definitions": "A cell's barrier is the highest top on the lowest chain of hops found that takes the guest from its lowest site to a site at least 10 Å away, and counts from the lowest site. The search, in r²SCAN, pulled the guest from the low sites in many directions, ran elastic bands between some of them, converged the saddles that mattered, and relaxed to both sides of each. The other methods were run only at the first site and r²SCAN's one or two highest tops, so they can miss their own highest. It's that atom's own barrier, with no field and no other defect. The charge is the whole cell's, and the barrier has no correction for its images. The film's strain energy is that of its atoms as they stand, with the guest taken away, over the untouched film. Its lasting change compares the last site with the first, each emptied and relaxed. Two of the film's atoms count as bonded up to 0.33 Å over their covalent radii's sum, unless both are Si, Ge, B or P and they share two or more N, O or C neighbours. A bond is listed as broken or made only if their distance also changes by over 0.5 Å, and a metal's contacts with metals, Si or Ge aren't listed.", "this_charge's_mean_energy_over_the_stablest_at_mid-gap_eV": {"r²SCAN": 0.0, "HSE06": 0.0}, "mean_barrier_eV": {"r²SCAN": 2.19, "r²SCAN+rVV10": 2.18, "PBEsol": 1.98, "HSE06": 2.3, "DD-PBE0": 2.31}, "methods_spread_percent_of_r²SCAN's": 15, "methods_agree_on_the_cells'_order": true, "rates": {"about": "log₁₀ of the rate a second of such a move, from each method's mean barrier, with an assumed prefactor of 10¹³ a second, no field, and the film and the charge unchanged. An error of 0.2 eV is 1.5 powers of ten at 400 °C.", "100 °C": {"r²SCAN": -16.6, "r²SCAN+rVV10": -16.4, "PBEsol": -13.7, "HSE06": -18.1, "DD-PBE0": -18.2, "r²SCAN's_slowest_and_fastest_cells": [-22.1, -12.4]}, "400 °C": {"r²SCAN": -3.4, "r²SCAN+rVV10": -3.3, "PBEsol": -1.8, "HSE06": -4.2, "DD-PBE0": -4.3, "r²SCAN's_slowest_and_fastest_cells": [-6.5, -1.1]}}, "by_cell": {"cell 1": {"search": "238 pulls and 12 bands met 101 sites and 20 converged saddles, in 6,986 force calls, of which the last 4,271 gained little or nothing.", "barrier_eV": {"r²SCAN": 2.08, "r²SCAN+rVV10": 2.08, "PBEsol": 1.85, "HSE06": 2.22, "DD-PBE0": 2.22}, "r²SCAN": {"lowest_site": {"film's_bonds_changed": {"broken": {"Ga–O": 1}, "made": {"Ga–O": 1}}, "neighbours_Å": "O 1.92, O 1.98, O 2.05, O 2.06, O 2.32", "guest's_Bader_charge_e": 1.15, "cell's_moment_μB": 1.0, "guest's_Hirshfeld_moment_μB": 0.64, "highest_filled_level": {"over_the_film's_valence_edge_eV": -0.28, "share_on_the_guest": 0.3}, "film's_strain_energy_eV": 2.74, "atoms_within_3.6_Å_of_the_guest_xyz": "O -1.02 1.60 0.28; O 1.20 -1.57 -0.01; O -1.70 -0.78 -0.83; O 1.05 0.74 1.61; O 1.44 0.30 -1.78; Ga -0.58 1.52 2.19; Zn 1.87 -1.00 1.82; O -1.34 -1.64 2.07; Ga 0.41 -0.75 -2.86; Ga -2.31 -1.91 0.51; In -2.95 1.01 -0.42; Ga 0.34 -3.12 -0.69; In 3.05 -1.04 -1.18; O 0.33 -2.56 -2.50"}, "highest_top": {"distance_from_the_lowest_site_Å": 8.2, "film's_bonds_changed_since_then": {"broken": {"Ga–O": 1, "Zn–O": 2}, "made": {"Ga–O": 2}}, "neighbours_Å": "O 1.79, O 1.89, O 2.00, Zn 2.45", "guest's_Bader_charge_e": 1.09, "cell's_moment_μB": 1.0, "guest's_Hirshfeld_moment_μB": 0.62, "lowest_empty_level": {"over_the_film's_valence_edge_eV": 0.37, "share_on_the_guest": 0.57}, "film's_strain_energy_eV": 3.11, "atoms_within_3.6_Å_of_the_guest_xyz": "O -1.20 -1.18 -0.60; O 1.47 0.87 0.80; O -0.73 1.83 -0.35; Zn 0.41 1.28 -2.05; Ga 1.05 -0.20 2.35; O 1.01 -0.79 -2.38; O -0.49 -1.40 2.29; O 1.79 -1.77 1.43; O -0.42 1.26 2.78; In 0.32 2.77 1.30; In -0.04 -2.73 -1.69; O -1.18 0.69 -2.91; Ga 3.10 0.95 -0.24; O 2.23 1.75 -1.77; In -2.42 -2.21 0.83; In -2.67 -0.63 -2.07; Zn -2.36 0.97 2.43; O 3.40 -0.84 -0.81"}, "hops": [{"top_eV": 1.48, "neighbours_at_the_top_Å": "O 1.89, O 2.04, O 2.09, O 2.40, O 2.43", "next_site_eV": 0.88, "neighbours_there_Å": "O 2.00, O 2.01, O 2.02, O 2.17, O 2.50, In 2.88", "guest_moves_Å": 2.7, "film's_largest_move_Å": 1.1, "lesser_sites_passed": 2}, {"top_eV": 1.58, "neighbours_at_the_top_Å": "O 1.88, O 1.97, O 2.02, Zn 2.43, In 2.82", "next_site_eV": 0.91, "neighbours_there_Å": "O 1.92, O 2.03, O 2.04, O 2.05, Zn 2.54, In 2.71", "guest_moves_Å": 3.3, "film's_largest_move_Å": 0.9, "lesser_sites_passed": 2}, {"top_eV": 1.17, "neighbours_at_the_top_Å": "O 1.88, O 1.98, O 2.00, O 2.32, Zn 2.57", "next_site_eV": 0.71, "neighbours_there_Å": "O 1.89, O 1.93, O 2.00, O 2.03, Zn 2.62", "guest_moves_Å": 1.1, "film's_largest_move_Å": 0.7}, {"top_eV": 1.52, "neighbours_at_the_top_Å": "O 1.85, O 1.90, O 2.02, O 2.05", "next_site_eV": 0.7, "neighbours_there_Å": "O 1.86, O 2.00, O 2.01, O 2.02", "guest_moves_Å": 0.9, "film's_largest_move_Å": 1.8}, {"top_eV": 1.59, "neighbours_at_the_top_Å": "O 1.85, O 1.92, O 2.03, O 2.17", "next_site_eV": 1.08, "neighbours_there_Å": "O 1.91, O 1.93, O 1.97, O 2.06, O 2.46, Zn 2.48", "guest_moves_Å": 3.4, "film's_largest_move_Å": 1.0, "lesser_sites_passed": 3}, {"top_eV": 2.08, "top_is": "the highest point of a pull or a band, as no saddle converged", "neighbours_at_the_top_Å": "O 1.79, O 1.89, O 2.00, Zn 2.45", "next_site_eV": 0.65, "neighbours_there_Å": "O 1.82, O 1.86, O 2.03, O 2.48, O 2.53", "guest_moves_Å": 5.5, "film's_largest_move_Å": 1.9, "lesser_sites_passed": 4}], "film's_bonds_changed_at_the_end": {"broken": {"Ga–O": 3}, "made": {"Ga–O": 4}}, "lasting_change_in_the_film_eV": -0.06}}, "cell 2": {"search": "5 paths that a learned potential proposed, 189 pulls and 10 bands met 113 sites and 24 converged saddles, in 8,099 force calls, of which the last 3,986 gained little or nothing.", "barrier_eV": {"r²SCAN": 2.6, "r²SCAN+rVV10": 2.61, "PBEsol": 2.4, "HSE06": 2.62, "DD-PBE0": 2.63}, "r²SCAN": {"lowest_site": {"film's_bonds_changed": {"broken": {"Ga–O": 1, "In–O": 1}, "made": {"In–O": 1}}, "neighbours_Å": "O 1.90, O 1.93, O 1.96, O 1.96", "guest's_Bader_charge_e": 1.15, "cell's_moment_μB": 1.0, "guest's_Hirshfeld_moment_μB": 0.65, "highest_filled_level": {"over_the_film's_valence_edge_eV": -0.47, "share_on_the_guest": 0.26}, "film's_strain_energy_eV": 2.17, "atoms_within_3.6_Å_of_the_guest_xyz": "O -1.77 -0.09 -0.68; O 0.91 0.90 -1.44; O 1.28 0.75 1.28; O -0.51 -1.47 1.18; Zn 1.47 -1.09 2.17; Ga -2.27 -1.72 0.48; In -2.64 1.34 0.62; In 2.77 1.33 -0.11; O -1.48 1.41 2.34; Ga 0.32 1.74 2.58; Ga 0.86 -0.01 -3.03; O -1.29 2.92 -0.39; Zn 0.21 2.76 -1.64; O 2.19 -2.27 0.68; In 0.32 -3.27 0.52; Ga -2.33 -0.87 -2.36; O 1.01 -2.91 -1.51; O -2.09 -2.51 -1.19; Ga 2.65 -1.94 -1.34; O -0.67 -0.97 -3.38"}, "highest_top": {"distance_from_the_lowest_site_Å": 8.1, "film's_bonds_changed_since_then": {"broken": {"In–O": 3, "Zn–O": 1}, "made": {"Ga–O": 1, "In–O": 4}}, "neighbours_Å": "O 1.89, O 1.97, O 1.98, O 2.31, O 2.52, In 2.52", "guest's_Bader_charge_e": 1.09, "cell's_moment_μB": 1.0, "guest's_Hirshfeld_moment_μB": 0.61, "lowest_empty_level": {"over_the_film's_valence_edge_eV": 0.55, "share_on_the_guest": 0.59}, "film's_strain_energy_eV": 3.1, "atoms_within_3.6_Å_of_the_guest_xyz": "O -0.68 1.47 0.98; O 1.32 -0.76 1.26; O -0.96 0.17 -1.72; O 1.91 0.28 -1.26; O 0.18 -2.47 -0.46; In 0.71 -1.23 -2.09; Zn -1.00 0.35 2.53; Ga 0.40 -2.40 1.36; Zn 1.02 2.53 0.94; O -1.17 -1.75 2.16; Ga 3.06 0.15 0.17; In -2.66 1.81 0.10; O 2.54 1.42 1.53; Ga 2.03 0.17 2.86; In -0.83 2.03 -2.79; O -3.52 -0.18 0.62"}, "hops": [{"top_eV": 2.12, "neighbours_at_the_top_Å": "O 1.93, O 2.04, O 2.06, O 2.12, O 2.17", "next_site_eV": 1.91, "neighbours_there_Å": "O 1.85, O 1.86, O 2.06, O 2.08, Zn 2.43", "guest_moves_Å": 1.7, "film's_largest_move_Å": 1.2, "lesser_sites_passed": 2}, {"top_eV": 2.42, "neighbours_at_the_top_Å": "O 1.83, O 1.85, O 2.01, O 2.27, Zn 2.50", "next_site_eV": 2.04, "neighbours_there_Å": "O 1.83, O 1.84, O 2.02, O 2.08, In 2.62", "guest_moves_Å": 2.5, "film's_largest_move_Å": 1.2}, {"top_eV": 2.21, "neighbours_at_the_top_Å": "O 1.83, O 1.85, O 1.87, Zn 2.47, Ga 3.06", "next_site_eV": 1.21, "neighbours_there_Å": "O 1.88, O 1.91, O 1.93, O 2.03, Zn 2.54", "guest_moves_Å": 2.0, "film's_largest_move_Å": 0.8}, {"top_eV": 2.6, "neighbours_at_the_top_Å": "O 1.89, O 1.97, O 1.98, O 2.31, O 2.52, In 2.52", "next_site_eV": 1.97, "neighbours_there_Å": "O 1.92, O 1.93, O 1.98, O 2.01, Zn 2.50", "guest_moves_Å": 4.8, "film's_largest_move_Å": 1.4, "lesser_sites_passed": 4}, {"top_eV": 2.4, "neighbours_at_the_top_Å": "O 1.89, O 1.98, O 2.11, O 2.16, O 2.46, In 2.67", "next_site_eV": 1.86, "neighbours_there_Å": "O 1.83, O 1.89, O 1.96, O 2.13, Zn 2.56", "guest_moves_Å": 2.3, "film's_largest_move_Å": 0.6, "lesser_sites_passed": 2}], "film's_bonds_changed_at_the_end": {"broken": {"Ga–O": 1, "In–O": 4}, "made": {"Ga–O": 1, "In–O": 3}}, "lasting_change_in_the_film_eV": 0.22}}, "cell 3": {"search": "13 paths that a learned potential proposed, 915 pulls and 27 bands met 289 sites and 88 converged saddles, in 29,208 force calls, of which the last 7,595 gained little or nothing. It had gone on from a lower site that was found after it first ended.", "barrier_eV": {"r²SCAN": 1.88, "r²SCAN+rVV10": 1.87, "PBEsol": 1.7, "HSE06": 2.07, "DD-PBE0": 2.08}, "r²SCAN": {"lowest_site": {"film's_bonds_changed": {"broken": {"Ga–O": 5, "Zn–O": 3}, "made": {"Ga–O": 2, "Zn–O": 2}}, "neighbours_Å": "O 1.94, O 1.96, O 2.00, O 2.01", "guest's_Bader_charge_e": 1.18, "cell's_moment_μB": 1.0, "guest's_Hirshfeld_moment_μB": 0.68, "highest_filled_level": {"over_the_film's_valence_edge_eV": -0.43, "share_on_the_guest": 0.49}, "film's_strain_energy_eV": 2.9, "atoms_within_3.6_Å_of_the_guest_xyz": "O -0.49 -0.37 1.84; O -1.92 0.09 -0.40; O 0.94 1.51 -0.92; O 1.70 -1.02 -0.32; Ga -2.41 -1.65 0.09; O -1.15 -2.66 -0.69; In 2.86 0.85 0.01; O -1.14 2.43 1.32; O 1.99 1.39 1.82; In 0.06 1.41 2.88; Ga 2.14 -2.32 0.95; In 0.01 3.31 -0.27; Zn 1.09 1.40 -2.85; Zn -2.42 0.30 2.32; In -2.29 0.76 -2.38; O -1.77 2.69 -1.57; In 1.80 -2.21 -2.19; Zn -2.94 2.06 0.18"}, "highest_top": {"distance_from_the_lowest_site_Å": 10.1, "film's_bonds_changed_since_then": {"broken": {"Ga–O": 3, "Zn–O": 3}, "made": {"Ga–O": 5, "Zn–O": 3}}, "neighbours_Å": "O 1.87, O 1.94, O 1.96, O 2.07, Ga 2.43, In 2.71", "guest's_Bader_charge_e": 1.08, "cell's_moment_μB": 1.0, "guest's_Hirshfeld_moment_μB": 0.6, "lowest_empty_level": {"over_the_film's_valence_edge_eV": 0.33, "share_on_the_guest": 0.58}, "film's_strain_energy_eV": 2.55, "atoms_within_3.6_Å_of_the_guest_xyz": "O 1.54 -1.06 0.03; O -1.80 -0.07 0.71; O 0.63 1.65 0.86; O -1.21 -0.47 -1.61; Ga -1.92 1.34 -0.67; Ga -1.97 -1.71 -0.38; In 1.70 0.03 2.11; O -0.63 -2.84 -0.06; Zn 1.06 -2.69 -1.02; Ga 3.14 -0.48 -0.65; O -1.12 2.36 -1.93; In 2.31 2.31 -0.33; O 2.59 0.70 -1.96; O 3.32 0.72 0.83; O 0.25 -0.22 3.54; O 1.00 -1.72 -2.96; Ga -0.81 -1.40 -3.19; O -2.35 2.61 0.72"}, "hops": [{"top_eV": 1.67, "top_is": "the highest point of a pull or a band, as no saddle converged", "neighbours_at_the_top_Å": "O 1.79, O 1.94, O 2.07, O 2.36, In 2.78", "next_site_eV": 1.28, "neighbours_there_Å": "O 1.84, O 1.89, O 2.02, O 2.36, Zn 2.83", "guest_moves_Å": 3.3, "film's_largest_move_Å": 2.6, "lesser_sites_passed": 6}, {"top_eV": 1.75, "neighbours_at_the_top_Å": "O 1.84, O 1.96, O 2.06, O 2.22, Zn 2.54", "next_site_eV": 1.17, "neighbours_there_Å": "O 1.86, O 1.86, O 1.92", "guest_moves_Å": 2.0, "film's_largest_move_Å": 0.9, "lesser_sites_passed": 1}, {"top_eV": 1.76, "neighbours_at_the_top_Å": "O 1.82, O 1.91, O 1.96, Zn 2.50", "next_site_eV": 0.87, "neighbours_there_Å": "O 1.91, O 1.93, O 1.94, O 2.15, O 2.54", "guest_moves_Å": 1.2, "film's_largest_move_Å": 1.7, "lesser_sites_passed": 2}, {"top_eV": 1.69, "neighbours_at_the_top_Å": "O 1.84, O 1.95, O 2.02, O 2.28, O 2.41", "next_site_eV": 0.79, "neighbours_there_Å": "O 1.83, O 1.87, O 1.89, O 2.31", "guest_moves_Å": 2.5, "film's_largest_move_Å": 0.9, "lesser_sites_passed": 1}, {"top_eV": 1.87, "neighbours_at_the_top_Å": "O 1.89, O 1.93, O 1.94, O 2.37, In 2.59", "next_site_eV": 1.09, "neighbours_there_Å": "O 1.97, O 2.00, O 2.00, O 2.08, O 2.53, O 2.57, In 2.68", "guest_moves_Å": 2.4, "film's_largest_move_Å": 1.6}, {"top_eV": 1.88, "neighbours_at_the_top_Å": "O 1.87, O 1.94, O 1.96, O 2.07, Ga 2.43, In 2.71", "next_site_eV": 0.91, "neighbours_there_Å": "O 1.95, O 1.97, O 1.98, O 2.06", "guest_moves_Å": 3.8, "film's_largest_move_Å": 0.6, "lesser_sites_passed": 1}], "film's_bonds_changed_at_the_end": {"broken": {"Ga–O": 4, "Zn–O": 3}, "made": {"Ga–O": 5, "Zn–O": 3}}, "lasting_change_in_the_film_eV": -0.98}}}, "doubts": ["Some of these results are doubtful; see the notes after them."], "notes_on_the_results": {"doubts": ["The highest top in cell 1 is the highest point of a pull or a band, as no saddle converged, so it's rough, and more often too high than too low."]}, "run_times": ["further relaxations at one charge, in r²SCAN at the searches' cutoff, in our DFT code, 3 runs (106 atoms): 102 to 136 s each on one H200.", "a stretch of the search for hops, in r²SCAN at the searches' cutoff, in our DFT code, 5 runs (106 atoms): 714 to 1,523 s each on one H200.", "bands that could complete a lower chain, in r²SCAN at the searches' cutoff, in our DFT code, 5 runs (106 atoms): 41 to 114 s each on one H100.", "single points in r²SCAN, with the search for lower states, in our DFT code, 13 runs (105 to 106 atoms): 53 to 769 s each on 8 vCPUs (AMD EPYC, AMD EPYC 9755, Intel Xeon).", "single points in r²SCAN, then r²SCAN+rVV10, then PBEsol, with the search for lower states, in our DFT code, 8 runs (106 atoms): 157 to 306 s each on 8 vCPUs (AMD EPYC, AMD EPYC 9755, Intel Xeon 6975P-C).", "single points in HSE06, then DD-PBE0, with the search for lower states, in our DFT code, 5 runs (106 atoms): 25 to 38 s each on one H200.", "relaxations of the film with the guest taken out, in r²SCAN at the searches' cutoff, in our DFT code, 4 runs (105 atoms): 160 to 290 s each on 4 vCPUs (AMD EPYC 9755, Intel Xeon).", "searches for saddles and their ends with a learned potential, and not DFT, 6 runs (106 atoms): 214 to 608 s each on one shared H100.", "saddles from proposed paths, in r²SCAN at the searches' cutoff, in our DFT code, 2 runs (106 atoms): 179 to 268 s each on one H200.", "a stretch of the search for hops, in r²SCAN at the searches' cutoff, in our DFT code, 4 runs (106 atoms): 760 to 2,113 s each on one H100.", "saddles from proposed paths, in r²SCAN at the searches' cutoff, in our DFT code (106 atoms): 171 s on one H100.", "single points in HSE06, then DD-PBE0, with the search for lower states, in our DFT code, 3 runs (106 atoms): 26 to 30 s each on one H100."]}